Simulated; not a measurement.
{"formula": "NiAu6Zn", "space_group": "P4/mmm", "property": "electric field gradients and quadrupole couplings", "method": {"name": "r²SCAN", "program": "dft", "known_error": "In our tests on 74 crystals, none a known magnet or with a U, 83 quadrupole couplings lay typically 10% from the measured ones, but small ones can be far off, and in four salts with nearly degenerate d orbitals Fe's Mössbauer splittings were mostly 1.6 to 3 times too large."}, "notes": ["The gradients are for atoms at rest. Vzz is the tensor's principal value of largest size. A coupling is the size of eQVzz/h, for the isotope's tabulated quadrupole moment Q (Stone, IAEA, INDC(NDS)-0833, 2021). A site's number counts its element's sites in the structure's order. The gradients are calculated with harder PAW data than usual, which can change the gradients at elements other than Au by about a tenth.", "Spin–orbit coupling is left out, which can move the gradients at and beside Au. In our tests it moved some heavy elements' by next to nothing, and Bi's in Bi₂Se₃ by over half.", "The gradients are those of the magnetic state, whose order, uneven filling of the orbitals or slight distortion can give a site a gradient or an asymmetry that the structure's symmetry forbids. Where it makes a site's atoms differ, the largest is given. An NQR line leaves out the hyperfine field of that order, which would split it.", "The remaining notes are on the crystal's structure and ground state.", "r²SCAN can give a metal moments that are too large, or that the real one lacks, and can choose the wrong order."], "caution": "Some of these results are doubtful; see the notes after them.", "structure": {"cell": {"a": 5.696, "c": 3.999}, "sites": [["Ni", "1a", 0, 0, 0], ["Au", "2f", 0, 0.5, 0], ["Au", "4k", 0.2478, 0.2478, 0.5], ["Zn", "1c", 0.5, 0.5, 0]], "relaxed_in": "r²SCAN", "starting_structure": "a calculated one from the Alexandria database"}, "values": {"sites": {"Ni": {"Vzz_1e21_V_per_m2": null}, "Zn": {"Vzz_1e21_V_per_m2": -0.24, "asymmetry": 0.0, "isotope": "67Zn", "quadrupole_coupling_size_MHz": 0.693, "highest_NQR_line_MHz": 0.208}}}, "ground_state": {"method": "r²SCAN", "program": "dft", "energy_above_hull_meV_per_atom": 64, "magnetic_order": "ferromagnetic", "kind_of_order_is_decided_in_this_method": false}, "notes_on_the_results": {"notes": ["In 10²¹ V/m², Vzz comes out as −0.12 (asymmetry 0.00) at Ni. That isn't given as a value, since it changes much with the k-points.", "By Löwdin's projections, Au1's d orbitals hold 9.76 electrons, and dxy + dx²−y² − (dxz + dyz)/2 − dz² is 0.00, with z along the axis of Vzz; Au2's d orbitals hold 9.76 electrons, and dxy + dx²−y² − (dxz + dyz)/2 − dz² is +0.01, with z along the axis of Vzz. These counts move charge from anions to cations, so they compare only between sites with like neighbours, and to about 0.03 electron. A positive imbalance makes Vzz more positive, but uneven p orbitals, which aren't counted, often outweigh it.", "At Zn, a coarser mesh of k-points may change the gradient by up to a quarter, or by 0.04 × 10²¹ V/m² where it is small.", "The remaining notes are on the crystal's structure and ground state.", "The magnetic order is undecided, since the lowest states are too close to rank with confidence."]}, "run_times": {"this_property": ["r²SCAN single point with electric field gradients, 2 runs (8 atoms, spin-polarised, 800 eV cutoff): 94 s (1,408 k-points) and 2.4 min (3,000 k-points) on 16 vCPUs (AMD EPYC).", "r²SCAN single point (8 atoms, 1,024 k-points, spin-polarised): 62 s on 16 vCPUs (AMD EPYC).", "Together these used 80 vCPU-minutes."]}}